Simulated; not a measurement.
{"formula": "Th(SeO3)2", "space_group": "P2_1/c", "property": "effective masses", "method": {"name": "r²SCAN without spin–orbit coupling or phonons, as the bare bands' conductivity masses, averaged over each edge's carriers at 300 K", "program": "The DFT code and BoltzTraP2 26.3.1"}, "notes": ["A carrier's mass is the harmonic mean over directions.", "The distance to the next band is the least at one k-point, among the states within 0.1 eV of the edge.", "In reality an actinide's 5f bands are much changed by spin–orbit coupling and by correlation, which are left out, so the figures for any edge that is made of them are only a rough guide.", "Coordinates of k are in the reciprocal axes of the conventional cell.", "The remaining notes are on the crystal's structure and ground state.", "The gap in r²SCAN is typically 20 to 30% too narrow, by our tests."], "caution": "Some of these results are doubtful; see the notes after them.", "values": {"electron_mass_mₑ": 5.4, "electron_masses_by_direction_mₑ": {"along b": 3.7, "at 17° from c": 5.0, "at 17° from the normal to the bc plane": 13}, "electron_density_of_states_mass_mₑ": 6.9, "effective_density_of_conduction_states_at_300_K_per_cm3": 4.6e+20, "conduction_bottom_at": "Γ", "distance_to_the_next_conduction_band_eV": 0.0, "hole_mass_mₑ": 3.5, "hole_masses_by_direction_mₑ": {"at 14° from the normal to the ab plane": 2.3, "along b": 2.8, "at 14° from a": 12}, "hole_density_of_states_mass_mₑ": 4.0, "effective_density_of_valence_states_at_300_K_per_cm3": 2e+20, "valence_top_at": "zone-boundary point k = (0.5, 0, 0)", "distance_to_the_next_valence_band_eV": 0.0}, "structure": {"cell": {"a": 7.206, "b": 10.872, "c": 8.734, "beta": 125.11}, "sites": [["Th", "4e", 0.245, 0.0983, 0.4843], ["Se", "4e", 0.1946, 0.7145, 0.9321], ["Se", "4e", 0.2884, 0.0673, 0.0663], ["O", "4e", 0.0122, 0.6022, 0.916], ["O", "4e", 0.06, 0.7425, 0.208], ["O", "4e", 0.1666, 0.0903, 0.1841], ["O", "4e", 0.3827, 0.6056, 0.9545], ["O", "4e", 0.4083, 0.2085, 0.0987], ["O", "4e", 0.4766, 0.0194, 0.7863]], "relaxed_in": "r²SCAN", "starting_structure": "a calculated one from the Materials Project"}, "ground_state": {"method": "r²SCAN", "program": "dft", "energy_above_hull_meV_per_atom": 0, "magnetic_order": "none"}, "notes_on_the_results": {"on_the_method": {"known_error": "We have no test on bands as narrow as its electrons' and holes', whose masses depend strongly on the functional, and whose real carriers often hop as small polarons."}}, "run_times": {"this_property": ["r²SCAN single point with band energies, 6 runs (36 atoms, 20 k-points): from 27 s (bands at 36 k-points) to 2.2 min (bands at 320 k-points) on 16 vCPUs (AMD EPYC), summing to 7.7 min.", "r²SCAN single point with band energies (36 atoms, 20 k-points, bands at 1 k-point): 33 s on 4 vCPUs (AMD EPYC).", "BoltzTraP2, band interpolation and Boltzmann transport (36 atoms, 10 bands, 605 irreducible k-points): 20 s on 4 vCPUs (Intel Xeon).", "Together these used 2.1 vCPU-hours."]}}